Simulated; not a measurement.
{"formula": "Mg2SnSe4", "space_group": "Pnma", "property": "effective masses", "method": {"name": "r²SCAN+rVV10 without spin–orbit coupling or phonons, as the bare bands' conductivity masses, averaged over each edge's carriers at 300 K", "program": "The DFT code and BoltzTraP2 26.3.1", "known_error": "In our tests against HSE06 with spin–orbit coupling, r²SCAN's mean masses were 8% off for the electrons of 12 semiconductors and 13% off for the holes of nine, which were mostly too light."}, "notes": ["A carrier's mass is the harmonic mean over directions.", "The distance to the next band is the least at one k-point, among the states within 0.1 eV of the edge.", "Spin–orbit coupling on its heavy atoms can change the masses markedly.", "Coordinates of k are in the reciprocal axes of the conventional cell.", "The remaining notes are on the crystal's structure and ground state.", "The gap in r²SCAN+rVV10 is typically 20 to 30% too narrow, by our tests.", "With spin–orbit coupling a gap in r²SCAN+rVV10 is usually too narrow, so it needn't be nearer the real one than the gap without."], "caution": "Some of these results are doubtful; see the notes after them.", "values": {"electron_mass_mₑ": 0.51, "electron_masses_by_direction_mₑ": {"along c": 0.36, "along b": 0.46, "along a": 1.1}, "electron_density_of_states_mass_mₑ": 0.85, "effective_density_of_conduction_states_at_300_K_per_cm3": 2e+19, "conduction_bottom_at": "near k = (0, 0, 0.33)", "distance_to_the_next_conduction_band_eV": 0.06, "hole_mass_mₑ": 1.6, "hole_masses_by_direction_mₑ": {"along b": 1.2, "along a": 1.7, "along c": 2.3}, "hole_density_of_states_mass_mₑ": 3.6, "effective_density_of_valence_states_at_300_K_per_cm3": 1.7e+20, "valence_top_at": "Γ", "distance_to_the_next_valence_band_eV": 0.0}, "structure": {"cell": {"a": 13.61, "b": 7.88, "c": 6.517}, "sites": [["Mg", "4a", 0, 0, 0], ["Mg", "4c", 0.2314, 0.25, 0.5006], ["Sn", "4c", 0.4116, 0.25, 0.92], ["Se", "4c", 0.0782, 0.25, 0.7562], ["Se", "4c", 0.4076, 0.25, 0.3032], ["Se", "8d", 0.1694, 0.5018, 0.239]], "relaxed_in": "r²SCAN+rVV10", "starting_structure": "a calculated one from the Materials Project"}, "ground_state": {"method": "r²SCAN+rVV10", "program": "dft", "energy_above_hull_meV_per_atom": 11, "magnetic_order": "none"}, "notes_on_the_results": {"notes": ["Two bands meet at the valence top.", "HSE06 puts the conduction bottom at Γ, so the electrons' masses may differ from these.", "The remaining notes are on the crystal's structure and ground state.", "The ground state's band edges weren't searched for again with spin–orbit coupling, so its gap with that may be too wide."]}, "run_times": {"this_property": ["r²SCAN+rVV10 single point with band energies, 6 runs (28 atoms, 18 k-points): from 21 s (bands at 24 k-points) to 1.8 min (bands at 320 k-points) on 16 vCPUs (AMD EPYC), summing to 7.3 min.", "r²SCAN+rVV10 single point with band energies (28 atoms, 18 k-points, bands at 1 k-point): 40 s on 4 vCPUs (AMD EPYC).", "BoltzTraP2, band interpolation and Boltzmann transport (28 atoms, 10 bands, 629 irreducible k-points): 11 s on 4 vCPUs (AMD EPYC).", "Together these used 2.0 vCPU-hours."]}}